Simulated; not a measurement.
{"material": "BiScO₃/KNbO₃ on KTaO₃(001)", "family": "junctions of perovskite oxides", "design": {"substrate": "KTaO3", "face": "001", "first": "BiScO3", "second": "KNbO3"}, "junction": "BiScO₃/KNbO₃ on KTaO₃(001)", "structure": "perovskite", "substrate": "KTaO₃", "face": "(001)", "method": {"program": "dft", "version": "0.2.0 for most permittivities and relaxations of superlattices", "settings": "PAW at 520 eV. Each layer is relaxed in r²SCAN as a strained bulk crystal. Its band edges are those of a dielectric-dependent hybrid, which is PBE0 with its share of exact exchange set once to the inverse of the layer's electronic permittivity in r²SCAN. r²SCAN adds the shifts from a finer k-mesh and from spin–orbit coupling. The potentials at the atoms of an r²SCAN superlattice line up the two layers, whose middles are held while the interfaces relax, and the barriers are the mean of its two interfaces'."}, "check_against_measurements": {"summary": "The barrier for holes was compared with five measured junctions (Schafranek et al., 2011; Treske et al., 2015; Baniecki et al., 2017; Kim et al., 2019; Hoffmann et al., 2026), which are too few for a verdict. Two of the five are photoemission values that their authors think 0.3 and 0.4 eV too small, and two more junctions were left out since laboratories disagree. Its mean error was 0.58 eV in a value, more than the measured values' mean size of 0.34 eV, and 0.43 eV in a change between two junctions, which beats predicting no change (0.73 eV) only through one of the five. Two barriers calculated as 1.1 eV were measured as 0.16 and 0.30 eV, and one calculated as −0.54 eV as 0.15 eV. HSE06, which hadn't been chosen beforehand, did better on the same five, with 0.37 eV in a value and 0.16 eV in a change. The barrier for electrons did worse than predicting no change, with a mean error of 1.2 eV on six junctions, whose values were derived from valence offsets and gaps, or from tunnelling fits that their authors call underestimates (Kim et al., 2017 and 2019; Cho et al., 2021). Alloys and the gaps are unchecked.", "properties": {"barrier for holes": {"bar": "missed, with too few cases, an error in a change of 0.43 eV, against a bar of 0.35 and 0.73 for predicting no change, and an error in a value of 0.58 eV, against a bar of 0.17", "least_change_taken_as_resolved": "0.75 eV"}}, "failed": {"barrier for electrons": "an error in a change of 0.83 eV, against a bar of 0.13 and 0.27 for predicting no change"}}, "warnings": "An alloy is one small ordered cell, the interfaces are undoped, and the atoms don't vibrate. Whether a layer could be grown, or would relax its strain, separate or take another structure, is untested. Each bulk layer keeps a centre of inversion, so a ferroelectric is calculated unpolarised. The superlattice's free planes can polarise. In five junctions with a titanate, barring their moves in the plane changed the r²SCAN line-up by up to 0.05 eV. Relaxed in the DFT code's r²SCAN, eleven alloys' lattice constants lay from 0.1% below to 0.8% above the interpolated ones, so an alloy's strains can be out by that much. Two B cations in equal amounts are in rock-salt order, whose gap may be far from a random alloy's. The layers share an AO plane at one interface and a BO₂ plane at the other, and the barriers are the mean of the two. Those planes leave no charge even where the cations' valences differ, so any electron gas is left out.", "definitions": "The barrier for electrons is the second layer's conduction edge less the first's, and that for holes is the first's valence edge less the second's. Of the four methods, the last is the result, and the only one that the check against measurements speaks of. The substrate only sets the lattice in the plane. Strain is positive under tension, against a lattice that in an alloy is interpolated linearly between calculated ones.", "barriers_from_the_first_layer_into_the_second_eV": {"r²SCAN": {"electrons": -1.797, "holes": 0.471}, "HSE06": {"electrons": -1.815, "holes": 0.733}, "dielectric-dependent hybrid": {"electrons": -1.749, "holes": 0.678}, "that hybrid with spin–orbit coupling": {"electrons": -1.266, "holes": 0.644}}, "calculated_alignment": "staggered (type II)", "layers": [{"material": "BiScO₃", "is_an_ordered_model_of_an_alloy": false, "strains_along_the_cell_vectors_in_the_plane_percent": [-0.95, -0.95], "principal_strains_in_the_plane_percent": [-0.95, -0.95], "strain_along_the_growth_percent": 0.68, "mean_bonds_A": {"Sc–O": 2.112}, "mean_B_O_B_angles_degrees": {"in the plane": 143.4, "across the plane": 143.9}, "electronic_permittivity_r2scan": 6.05, "share_of_exact_exchange": 0.165, "orbitals_of_the_edges_r2scan": {"valence": {"O 2p": 0.784, "Sc 4s": 0.006, "Sc 3d": 0.022, "Bi 6s": 0.16, "Bi 6p": 0.022}, "conduction": {"O 2s": 0.132, "O 2p": 0.114, "Sc 3s": 0.006, "Sc 4s": 0.012, "Sc 3d": 0.218, "Bi 6p": 0.517}}, "gap_eV": {"r²SCAN": 3.278, "HSE06": 3.916, "dielectric-dependent hybrid": 4.018, "that hybrid with spin–orbit coupling": 3.525}, "structure_before_relaxing_A": {"symbols": ["O", "O", "O", "O", "O", "O", "O", "O", "O", "O", "O", "O", "Sc", "Sc", "Sc", "Sc", "Bi", "Bi", "Bi", "Bi"], "cell": [[5.643, 0.0, 0.0], [0.0, 5.643, 0.0], [0.0, 0.0, 8.103172]], "positions": [[1.269675, 1.551825, -0.202574], [4.091175, 1.269675, 0.202574], [1.551825, 4.373325, -0.202574], [4.373325, 4.091175, 0.202574], [0.282158, 0.0, 2.025793], [2.539342, 2.8215, 2.025793], [1.269675, 1.551825, 4.25416], [4.091175, 1.269675, 3.849012], [1.551825, 4.373325, 4.25416], [4.373325, 4.091175, 3.849012], [-0.282158, 0.0, 6.077379], [3.103658, 2.8215, 6.077379], [0.0, 0.0, 0.0], [2.8215, 2.8215, 0.0], [0.0, 0.0, 4.051586], [2.8215, 2.8215, 4.051586], [2.8215, 0.0, 2.025793], [0.0, 2.8215, 2.025793], [2.8215, 0.0, 6.077379], [0.0, 2.8215, 6.077379]]}, "structure_after_relaxing_A": {"symbols": ["O", "O", "O", "O", "O", "O", "O", "O", "O", "O", "O", "O", "Sc", "Sc", "Sc", "Sc", "Bi", "Bi", "Bi", "Bi"], "cell": [[5.643, 0.0, 0.0], [0.0, 5.643, 0.0], [0.0, 0.0, 8.112075]], "positions": [[1.060788, 1.740361, 7.659018], [3.882288, 1.081139, 0.453057], [1.760712, 4.561861, 7.659018], [4.582212, 3.902639, 0.453057], [0.638823, 0.16853, 2.028019], [2.182677, 2.99003, 2.028019], [1.060788, 1.740361, 4.509095], [3.882288, 1.081139, 3.60298], [1.760712, 4.561861, 4.509095], [4.582212, 3.902639, 3.60298], [5.004177, -0.16853, 6.084056], [3.460323, 2.65297, 6.084056], [0.0, 0.0, -0.0], [2.8215, 2.8215, -0.0], [-0.0, 0.0, 4.056038], [2.8215, 2.8215, 4.056038], [2.870314, -0.202668, 2.028019], [-0.048814, 2.618832, 2.028019], [2.772686, 0.202668, 6.084056], [0.048814, 3.024168, 6.084056]]}}, {"material": "KNbO₃", "is_an_ordered_model_of_an_alloy": false, "strains_along_the_cell_vectors_in_the_plane_percent": [-0.16, -0.16], "principal_strains_in_the_plane_percent": [-0.16, -0.16], "strain_along_the_growth_percent": 0.06, "mean_bonds_A": {"Nb–O": 1.996}, "mean_B_O_B_angles_degrees": {"in the plane": 180.0, "across the plane": 180.0}, "electronic_permittivity_r2scan": 5.73, "share_of_exact_exchange": 0.175, "orbitals_of_the_edges_r2scan": {"valence": {"O 2p": 1.0}, "conduction": {"Nb 4d": 1.0}}, "gap_eV": {"r²SCAN": 1.952, "HSE06": 2.834, "dielectric-dependent hybrid": 2.947, "that hybrid with spin–orbit coupling": 2.902}, "structure_before_relaxing_A": {"symbols": ["O", "O", "O", "O", "O", "O", "O", "O", "O", "O", "O", "O", "Nb", "Nb", "Nb", "Nb", "K", "K", "K", "K"], "cell": [[5.643, 0.0, 0.0], [0.0, 5.643, 0.0], [0.0, 0.0, 7.999645]], "positions": [[1.269675, 1.551825, -0.20002], [4.091175, 1.269675, 0.20002], [1.551825, 4.373325, -0.20002], [4.373325, 4.091175, 0.20002], [0.28211, 0.0, 1.999911], [2.53939, 2.8215, 1.999911], [1.269675, 1.551825, 4.199842], [4.091175, 1.269675, 3.799803], [1.551825, 4.373325, 4.199842], [4.373325, 4.091175, 3.799803], [-0.28211, 0.0, 5.999734], [3.10361, 2.8215, 5.999734], [0.0, 0.0, 0.0], [2.8215, 2.8215, 0.0], [0.0, 0.0, 3.999823], [2.8215, 2.8215, 3.999823], [2.8215, 0.0, 1.999911], [0.0, 2.8215, 1.999911], [2.8215, 0.0, 5.999734], [0.0, 2.8215, 5.999734]]}, "structure_after_relaxing_A": {"symbols": ["O", "O", "O", "O", "O", "O", "O", "O", "O", "O", "O", "O", "Nb", "Nb", "Nb", "Nb", "K", "K", "K", "K"], "cell": [[5.643, 0.0, 0.0], [0.0, 5.643, 0.0], [0.0, 0.0, 7.997081]], "positions": [[1.410723, 1.410778, 7.997016], [4.232223, 1.410722, 6.5e-05], [1.410777, 4.232278, 7.997016], [4.232277, 4.232222, 6.5e-05], [0.000109, 3e-06, 1.99927], [2.821391, 2.821503, 1.99927], [1.410723, 1.410778, 3.998606], [4.232223, 1.410722, 3.998476], [1.410777, 4.232278, 3.998606], [4.232277, 4.232222, 3.998476], [5.642891, -3e-06, 5.997811], [2.821609, 2.821497, 5.997811], [0.0, 0.0, 0.0], [2.8215, 2.8215, 0.0], [0.0, 0.0, 3.998541], [2.8215, 2.8215, 3.998541], [2.821574, 6e-06, 1.99927], [-7.4e-05, 2.821506, 1.99927], [2.821426, -6e-06, 5.997811], [7.4e-05, 2.821494, 5.997811]]}}], "superlattice": {"thicknesses_A": {"BiScO₃": 22.3, "KNbO₃": 26.0}, "atoms_held": [1, 3, 6, 8, 11, 14, 17, 20, 23, 26, 29, 31, 34, 36, 39, 42, 45, 48, 51, 53, 56, 59, 63, 66, 70, 73, 76, 79, 82, 85, 89, 92, 95, 98, 102, 105, 108, 111, 115, 118], "structure_before_relaxing_A": {"symbols": ["O", "O", "O", "O", "O", "O", "O", "O", "O", "O", "O", "O", "O", "O", "O", "O", "O", "O", "O", "O", "O", "O", "O", "O", "O", "O", "O", "O", "O", "O", "O", "O", "O", "Sc", "Sc", "Sc", "Sc", "Sc", "Sc", "Sc", "Sc", "Sc", "Sc", "Sc", "Bi", "Bi", "Bi", "Bi", "Bi", "Bi", "Bi", "Bi", "Bi", "Bi", "Bi", "O", "O", "O", "O", "O", "O", "O", "O", "O", "O", "O", "O", "O", "O", "O", "O", "O", "O", "O", "O", "O", "O", "O", "O", "O", "O", "O", "O", "O", "O", "O", "O", "O", "O", "O", "O", "O", "O", "O", "Nb", "Nb", "Nb", "Nb", "Nb", "Nb", "Nb", "Nb", "Nb", "Nb", "Nb", "Nb", "Nb", "K", "K", "K", "K", "K", "K", "K", "K", "K", "K", "K", "K", "K"], "cell": [[5.643, 0.0, 0.0], [0.0, 5.643, 0.0], [0.0, 0.0, 48.29872]], "positions": [[1.060788, 1.740361, 47.845662], [1.060788, 1.740361, 7.659018], [1.060788, 1.740361, 15.771093], [3.882288, 1.081139, 8.565132], [3.882288, 1.081139, 16.677207], [1.760712, 4.561861, 47.845662], [1.760712, 4.561861, 7.659018], [1.760712, 4.561861, 15.771093], [4.582212, 3.902639, 8.565132], [4.582212, 3.902639, 16.677207], [0.638823, 0.16853, 2.028019], [0.638823, 0.16853, 10.140094], [0.638823, 0.16853, 18.252169], [2.182677, 2.99003, 2.028019], [2.182677, 2.99003, 10.140094], [2.182677, 2.99003, 18.252169], [1.060788, 1.740361, 4.509095], [1.060788, 1.740361, 12.62117], [1.060788, 1.740361, 20.733245], [3.882288, 1.081139, 3.60298], [3.882288, 1.081139, 11.715055], [3.882288, 1.081139, 19.82713], [1.760712, 4.561861, 4.509095], [1.760712, 4.561861, 12.62117], [1.760712, 4.561861, 20.733245], [4.582212, 3.902639, 3.60298], [4.582212, 3.902639, 11.715055], [4.582212, 3.902639, 19.82713], [5.004177, 5.47447, 6.084056], [5.004177, 5.47447, 14.196131], [3.460323, 2.65297, 6.084056], [3.460323, 2.65297, 14.196131], [3.460323, 2.65297, 22.308206], [-0.0, -0.0, -0.0], [-0.0, -0.0, 8.112075], [-0.0, -0.0, 16.22415], [2.8215, 2.8215, 8.112075], [2.8215, 2.8215, 16.22415], [-0.0, -0.0, 4.056038], [-0.0, -0.0, 12.168113], [-0.0, -0.0, 20.280188], [2.8215, 2.8215, 4.056038], [2.8215, 2.8215, 12.168113], [2.8215, 2.8215, 20.280188], [2.870314, 5.440332, 2.028019], [2.870314, 5.440332, 10.140094], [2.870314, 5.440332, 18.252169], [5.594186, 2.618832, 2.028019], [5.594186, 2.618832, 10.140094], [5.594186, 2.618832, 18.252169], [2.772686, 0.202668, 6.084056], [2.772686, 0.202668, 14.196131], [0.048814, 3.024168, 6.084056], [0.048814, 3.024168, 14.196131], [0.048814, 3.024168, 22.308206], [1.410723, 1.410778, 24.307411], [1.410723, 1.410778, 32.304492], [1.410723, 1.410778, 40.301573], [4.232223, 1.410722, 24.307541], [4.232223, 1.410722, 32.304622], [4.232223, 1.410722, 40.301703], [4.232223, 1.410722, 6.5e-05], [1.410777, 4.232278, 24.307411], [1.410777, 4.232278, 32.304492], [1.410777, 4.232278, 40.301573], [4.232277, 4.232222, 24.307541], [4.232277, 4.232222, 32.304622], [4.232277, 4.232222, 40.301703], [4.232277, 4.232222, 6.5e-05], [0.000109, 3e-06, 26.306746], [0.000109, 3e-06, 34.303827], [0.000109, 3e-06, 42.300908], [2.821391, 2.821503, 26.306746], [2.821391, 2.821503, 34.303827], [2.821391, 2.821503, 42.300908], [1.410723, 1.410778, 28.306082], [1.410723, 1.410778, 36.303163], [1.410723, 1.410778, 44.300244], [4.232223, 1.410722, 28.305952], [4.232223, 1.410722, 36.303033], [4.232223, 1.410722, 44.300114], [1.410777, 4.232278, 28.306082], [1.410777, 4.232278, 36.303163], [1.410777, 4.232278, 44.300244], [4.232277, 4.232222, 28.305952], [4.232277, 4.232222, 36.303033], [4.232277, 4.232222, 44.300114], [5.642891, 5.642997, 22.308206], [5.642891, 5.642997, 30.305287], [5.642891, 5.642997, 38.302368], [5.642891, 5.642997, 46.299449], [2.821609, 2.821497, 30.305287], [2.821609, 2.821497, 38.302368], [2.821609, 2.821497, 46.299449], [-0.0, -0.0, 24.307476], [-0.0, -0.0, 32.304557], [-0.0, -0.0, 40.301638], [2.8215, 2.8215, 24.307476], [2.8215, 2.8215, 32.304557], [2.8215, 2.8215, 40.301638], [2.8215, 2.8215, -0.0], [-0.0, -0.0, 28.306017], [-0.0, -0.0, 36.303098], [-0.0, -0.0, 44.300179], [2.8215, 2.8215, 28.306017], [2.8215, 2.8215, 36.303098], [2.8215, 2.8215, 44.300179], [2.821574, 6e-06, 26.306746], [2.821574, 6e-06, 34.303827], [2.821574, 6e-06, 42.300908], [5.642926, 2.821506, 26.306746], [5.642926, 2.821506, 34.303827], [5.642926, 2.821506, 42.300908], [2.821426, 5.642994, 22.308206], [2.821426, 5.642994, 30.305287], [2.821426, 5.642994, 38.302368], [2.821426, 5.642994, 46.299449], [7.4e-05, 2.821494, 30.305287], [7.4e-05, 2.821494, 38.302368], [7.4e-05, 2.821494, 46.299449]]}, "structure_after_relaxing_A": {"symbols": ["O", "O", "O", "O", "O", "O", "O", "O", "O", "O", "O", "O", "O", "O", "O", "O", "O", "O", "O", "O", "O", "O", "O", "O", "O", "O", "O", "O", "O", "O", "O", "O", "O", "Sc", "Sc", "Sc", "Sc", "Sc", "Sc", "Sc", "Sc", "Sc", "Sc", "Sc", "Bi", "Bi", "Bi", "Bi", "Bi", "Bi", "Bi", "Bi", "Bi", "Bi", "Bi", "O", "O", "O", "O", "O", "O", "O", "O", "O", "O", "O", "O", "O", "O", "O", "O", "O", "O", "O", "O", "O", "O", "O", "O", "O", "O", "O", "O", "O", "O", "O", "O", "O", "O", "O", "O", "O", "O", "O", "Nb", "Nb", "Nb", "Nb", "Nb", "Nb", "Nb", "Nb", "Nb", "Nb", "Nb", "Nb", "Nb", "K", "K", "K", "K", "K", "K", "K", "K", "K", "K", "K", "K", "K"], "cell": [[5.643, 0.0, 0.0], [0.0, 5.643, 0.0], [0.0, 0.0, 48.29872]], "positions": [[1.257452, 1.673735, 48.234333], [1.060788, 1.740361, 7.659018], [1.0342, 1.762192, 15.781573], [3.882288, 1.081139, 8.565132], [3.847404, 1.059362, 16.632094], [1.772417, 4.491561, 48.2761], [1.760712, 4.561861, 7.659018], [1.752084, 4.571972, 15.782154], [4.582212, 3.902639, 8.565132], [4.521969, 3.959037, 16.693787], [0.557152, 0.132257, 2.083926], [0.638823, 0.16853, 10.140094], [0.622372, 0.228811, 18.210407], [2.343156, 3.040239, 2.07621], [2.182677, 2.99003, 10.140094], [2.256805, 2.931919, 18.218037], [1.115318, 1.731061, 4.543438], [1.060788, 1.740361, 12.62117], [0.996951, 1.769923, 20.413259], [4.046581, 1.208775, 3.549028], [3.882288, 1.081139, 11.715055], [3.911289, 1.051158, 19.767416], [1.835117, 4.610006, 4.449002], [1.760712, 4.561861, 12.62117], [1.560496, 4.363673, 20.594214], [4.608277, 3.902484, 3.690662], [4.582212, 3.902639, 11.715055], [4.578476, 3.854159, 20.085054], [5.005369, 5.482261, 6.103628], [5.004177, 5.47447, 14.196131], [3.475245, 2.647942, 6.11502], [3.460323, 2.65297, 14.196131], [2.716721, 2.746016, 22.379761], [0.017508, -0.045842, 0.037123], [0.0, 0.0, 8.112075], [-0.019184, -0.01089, 16.198114], [2.8215, 2.8215, 8.112075], [2.850409, 2.834005, 16.207907], [-0.011653, 0.00191, 4.082331], [0.0, 0.0, 12.168113], [0.002985, 0.000812, 20.25873], [2.851969, 2.806657, 4.091471], [2.8215, 2.8215, 12.168113], [2.873262, 2.755417, 20.227967], [2.720113, 5.298879, 2.005692], [2.870314, 5.440332, 10.140094], [2.892829, 5.441463, 18.165487], [5.456828, 2.550771, 2.087409], [5.594186, 2.618832, 10.140094], [5.72595, 2.540532, 18.325813], [2.762946, 0.200456, 6.104962], [2.772686, 0.202668, 14.196131], [0.041501, 3.016511, 6.075546], [0.048814, 3.024168, 14.196131], [0.417919, 3.162346, 22.016505], [1.383191, 1.389106, 24.341296], [1.410723, 1.410778, 32.304492], [1.415254, 1.456844, 40.292456], [4.202966, 1.396977, 24.371769], [4.232223, 1.410722, 32.304622], [4.230867, 1.456672, 40.305673], [4.040284, 1.320935, 0.423366], [1.369347, 4.189686, 24.271819], [1.410777, 4.232278, 32.304492], [1.423189, 4.266445, 40.293516], [4.201864, 4.219983, 24.366536], [4.232277, 4.232222, 32.304622], [4.22659, 4.265842, 40.306697], [4.419028, 3.991533, 0.469613], [0.012946, -0.025828, 26.338199], [0.000109, 3e-06, 34.303827], [0.024784, 0.007126, 42.274912], [2.793021, 2.82321, 26.333241], [2.821391, 2.821503, 34.303827], [2.802634, 2.827818, 42.307376], [1.431785, 1.41409, 28.331901], [1.410723, 1.410778, 36.303163], [1.423969, 1.394912, 44.33828], [4.254556, 1.414757, 28.311491], [4.232223, 1.410722, 36.303033], [4.23394, 1.398058, 44.263259], [1.435464, 4.234529, 28.336707], [1.410777, 4.232278, 36.303163], [1.426594, 4.201874, 44.329564], [4.250768, 4.233213, 28.325815], [4.232277, 4.232222, 36.303033], [4.236713, 4.206904, 44.250609], [5.532972, 5.561427, 22.38506], [5.647092, 5.644119, 30.317157], [5.642891, 5.642997, 38.302368], [5.554215, 5.610921, 46.2501], [2.832997, 2.818394, 30.317334], [2.821609, 2.821497, 38.302368], [2.960973, 2.825748, 46.347366], [0.01111, 0.133255, 24.322064], [0.0, 0.0, 32.304557], [0.003917, -0.106688, 40.333812], [2.875762, 2.924981, 24.355642], [2.8215, 2.8215, 32.304557], [2.822229, 2.72197, 40.257586], [2.751995, 2.783823, -0.057905], [-0.12935, 0.006558, 28.313428], [0.0, 0.0, 36.303098], [0.000635, 0.120157, 44.36404], [2.691519, 2.829385, 28.333773], [2.8215, 2.8215, 36.303098], [2.836992, 2.937307, 44.220853], [2.781072, 0.027019, 26.340776], [2.821574, 6e-06, 34.303827], [2.824331, 0.014777, 42.28891], [5.621259, 2.856725, 26.335136], [5.642926, 2.821506, 34.303827], [5.650868, 2.820984, 42.290235], [2.869441, 5.722297, 22.341601], [2.790793, 5.645367, 30.326298], [2.821426, 5.642994, 38.302368], [2.827058, 5.69745, 46.25134], [-0.032517, 2.823211, 30.325251], [7.4e-05, 2.821494, 38.302368], [0.000395, 2.879213, 46.270295]]}}, "run_times": ["r²SCAN relaxation of a strained layer in the DFT code, 4 runs (20 atoms): 28 to 75 s each on 16 vCPUs (AMD EPYC, Intel Xeon).", "r²SCAN bands and permittivity of a strained layer in the DFT code, 2 runs (20 atoms): 53 to 164 s each on 16 vCPUs (Intel Xeon).", "r²SCAN, HSE06, dielectric-dependent hybrid and spin–orbit levels of a strained layer in the DFT code, 2 runs (20 atoms): 128 to 223 s each on 16 vCPUs (Intel Xeon).", "r²SCAN relaxation of the superlattice (120 atoms): 398 s on 16 vCPUs (AMD EPYC)."]}